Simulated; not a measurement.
{"property": "XPS core-level shifts at a defect", "host": "wurtzite AlN", "formula": "AlN", "space_group": "P6_3mc", "defect": "Sc on a site of Al next to a vacancy of N", "symbol": "Sc_Al–v_N(+1)", "charge": 1, "series": ["Core-level shifts of Sc in wurtzite AlN", "Core-level shifts of the host's atoms around a guest on a site of Al next to a vacancy of N in wurtzite AlN"], "method": "Every value is calculated by DFT, and not measured, in the plane-wave PAW program VASP 6.6.1. The cell has 160 sites, on a lattice from r²SCAN in our DFT code, with one mean-value k-point, a cutoff of 410 eV and the PAW files Al_GW, N and Sc_sv. The start is the lowest state of this charge in an earlier search of many sites, shapes and spins, in r²SCAN and HSE06. Its relaxation is in the meta-GGA r²SCAN, as a closed shell. That state's bonds, charges and core levels are used to choose at most three atoms, within 5.5 Å of the defect. On that structure, r²SCAN, the screened hybrid HSE06 and the GGA PBEsol give each one's binding energy as the difference of two total energies (ΔSCF), without and with a whole core hole. Its electron leaves the cell, the valence electrons relax, and the atoms and the other core electrons are held. The hole has no spin, and there is no spin–orbit coupling. Such an energy holds a constant of the PAW file, so only its shift is given, from a reference in the same supercell. Our own code aligns each cell with the perfect one by its far atoms' core levels, and takes out the potential of a charged defect's images, as Kumagai and Oba's point charges (Phys. Rev. B 89, 195205) in the crystal's calculated static permittivity. Bader charges are from critic2, with the smooth valence density summed in the whole density's basins, so they can differ from all-electron ones. The warm-ups start from neutral atoms' density, which in a charged cell draws a harmless warning from VASP's mixer (BRMIX).", "definitions": "A positive shift is to a higher binding energy. It's that between two peaks of one sample, with one Fermi level, in the limit of few defects. A defect that moves the Fermi level also moves all the peaks together, which isn't counted. A charged defect's own potential is counted, with no screening by free carriers or by a nearby defect of the other sign. The initial-state part is from the Kohn–Sham core level in the ground state, and the screening part is the rest, which is negative where the electrons screen the hole better than at the reference. The final state is the one that an SCF with a closed shell reached, and there are no satellites, widths or intensities. Few atoms lie beside a dilute defect, so a shift doesn't show that its peak could be seen. A small v is a vacancy.", "lab_check": "This method missed its lab check, whose mark was a mean miss of 25%. On 36 shifts of a host's atom with one or two known bonds changed, r²SCAN's mean miss was 0.63 eV, or 56% of the measured shifts' mean size (59% in HSE06 and 52% in PBEsol). Of the 34 that were measured at 0.3 eV or more, it gave 33 the right sign and 1 almost no shift, but it gave the smaller shift of Si–H in silicon the wrong sign. All are lines of O, C, Si, Ge or As, so no metal's line was checked, and none was measured at a lone defect in a bulk crystal. They are of the same bond at a surface, at an interface or in a film, where its strain, screening and charge differ. Our shift was too large in 13 of the 14 where our defect was charged (mostly O–H), and too small in 15 of the 22 where it was neutral. On 6 shifts between two forms of a guest, mostly in heavily doped or implanted samples, r²SCAN's mean miss was 2.55 eV (89%), with every sign right. Most of that miss is from two shifts in SiO₂ between forms of opposite charge, which it made about 2.5 times too large.", "known_error": "In our tests in r²SCAN, a cell about twice as large moved 35 shifts at 16 charged defects by a mean 0.02 eV (1.5% of their mean size) and at most 0.08, and 12 shifts at 6 neutral ones by a mean 0.04 eV (6%) and at most 0.15, at a deep defect in silicon. A cutoff of 600 eV with harder PAW files for the light elements moved 20 shifts by a mean 0.01 eV (0.7%). Like atoms' core levels in the perfect cells differ by up to 0.04 eV, and mostly by under 0.01, so a shift of under 0.1 eV means little. Searching 61 defects again, with three times the random moves, found a lower state at 7 of their 183 stable charges (4%).", "notes": ["In r²SCAN 0.19 electrons lie in Bader basins with no nucleus, in the vacancy or in bonds, and no atom's charge counts them.", "In our tests on a few gas molecules, the frozen core of this PAW file for Al put two Al 2p shifts a mean 0.15 eV (12%) off all-electron ΔSCF's in PySCF."], "lines": [{"line": "Sc 2p", "atom": "Sc1", "which": "the defect's own Sc", "neighbours_in_r²SCAN": "4 N at 2.02 to 2.88 Å", "Bader_charge_in_r²SCAN_e": 1.76, "against": "the line of Sc_Al(0) in the same crystal", "shift_eV": {"r²SCAN": 0.76, "HSE06": 0.77, "PBEsol": 0.73}, "agreement_between_methods": "The three methods agree on the sign. They span 0.04 eV, or 5% of their mean size.", "parts_in_r²SCAN_eV": {"initial_state": 1.18, "screening": -0.42}, "alignment_and_images_included_in_r²SCAN_eV": 0.37, "reference_sites_in_r²SCAN": [{"neighbours": "4 N at 2.04 to 2.08 Å", "Bader_charge_e": 1.85}]}, {"line": "N 1s", "atom": "N5", "which": "the N whose bonds the defect changes most, or one of several such, which is on or near a site of its own, 2.0 Å from the nearest part of the defect", "neighbours_in_r²SCAN": "3 Al at 1.87 to 1.88 Å and 1 Sc at 2.02 Å", "Bader_charge_in_r²SCAN_e": -2.23, "against": "the line of N in the perfect crystal", "shift_eV": {"r²SCAN": 0.13, "HSE06": 0.14, "PBEsol": 0.16}, "agreement_between_methods": "The three methods agree on the sign. They span 0.03 eV, or 21% of their mean size.", "parts_in_r²SCAN_eV": {"initial_state": 0.32, "screening": -0.19}, "alignment_and_images_included_in_r²SCAN_eV": 0.37, "reference_sites_in_r²SCAN": [{"neighbours": "4 Al at 1.89 to 1.90 Å", "Bader_charge_e": -2.4}]}, {"line": "Al 2p", "atom": "Al2", "which": "the Al whose bonds the defect changes most, or one of several such, which is on or near a site of its own, 1.9 Å from the nearest part of the defect", "neighbours_in_r²SCAN": "3 N at 1.85 to 1.88 Å", "Bader_charge_in_r²SCAN_e": 1.89, "against": "the line of Al in the perfect crystal", "shift_eV": {"r²SCAN": 0.59, "HSE06": 0.68, "PBEsol": 0.61}, "agreement_between_methods": "The three methods agree on the sign. They span 0.09 eV, or 14% of their mean size.", "parts_in_r²SCAN_eV": {"initial_state": 1.01, "screening": -0.42}, "alignment_and_images_included_in_r²SCAN_eV": 0.37, "reference_sites_in_r²SCAN": [{"neighbours": "4 N at 1.89 to 1.90 Å", "Bader_charge_e": 2.4}]}], "structure_in_r²SCAN": {"shape": "One Sc lies on a 4-fold site of Al, with 4 N at 2.02 to 2.88 Å. A 4-fold site of N is empty, 1.78 Å from the Sc.", "largest_force_eV_per_Å": 0.02, "triplet_above_the_closed_shell_at_this_structure_and_k_point_eV": 2.48, "nearest_and_most_shifted_atoms": {"columns": "atom, x, y and z (Å from the defect's middle), Bader charge (e), and initial-state shift (eV; Al 2p, N 1s and Sc 2p) from its own site in the perfect crystal, or for one of the defect's own atoms from its reference", "rows": ["Sc1 0.000 -0.859 0.240 +1.76 +1.18", "Al2 1.589 1.824 0.347 +1.89 +1.01", "Al3 -1.589 1.825 0.347 +1.90 +1.01", "Al4 0.001 0.920 -2.255 +2.07 +1.04", "N5 1.660 -1.897 -0.277 -2.23 +0.32", "N6 -1.660 -1.897 -0.277 -2.23 +0.32", "N7 0.001 -0.925 2.307 -2.25 +0.42", "N8 0.000 -0.919 -2.637 -2.40 +1.06", "N9 -1.543 1.756 2.229 -2.40 +0.68", "N10 1.544 1.756 2.230 -2.40 +0.68", "Al11 -1.597 -1.859 -2.158 +2.40 +0.45", "Al12 1.598 -1.860 -2.158 +2.40 +0.45", "N13 -3.083 0.852 -0.244 -2.39 +0.74", "N14 3.084 0.851 -0.245 -2.39 +0.73", "N15 -1.567 1.778 -2.732 -2.40 +0.65", "N16 1.568 1.778 -2.732 -2.40 +0.65"]}, "references": {"Sc_Al(0)": "One Sc lies on a 4-fold site of Al, with 4 N at 2.04 to 2.08 Å."}, "primitive_cell_Å": ["3.1071 0.0000 0.0000", "-1.5536 2.6908 0.0000", "0.0000 0.0000 4.9789"], "supercell_matrix": [[-4, 0, 0], [1, -2, 2], [2, 5, 0]], "nearest_image_Å": 12.4}, "run_times": ["r²SCAN relaxation in VASP, with core levels and a triplet's single point, 2 runs (159 to 160 atoms): 385 to 415 s each on 16 vCPUs (AMD EPYC, Intel Xeon).", "r²SCAN relaxation of the perfect cell in VASP, with core levels (160 atoms): 205 s on 16 vCPUs (AMD EPYC).", "r²SCAN single point in VASP, and its Bader charges in critic2, 3 runs (159 to 160 atoms): 195 to 268 s each on 16 vCPUs (AMD EPYC, Intel Xeon).", "r²SCAN single points without a core hole and with each, in VASP, from a semilocal warm-up, 4 runs (159 to 160 atoms): 252 to 937 s each on 16 vCPUs (AMD EPYC, Intel Xeon).", "HSE06 single point without a core hole, in VASP, from a semilocal warm-up, 3 runs (159 to 160 atoms): 627 to 790 s each on 16 vCPUs (AMD EPYC, Intel Xeon).", "HSE06 single point with a core hole, in VASP, from a semilocal warm-up, 6 runs (159 to 160 atoms): 383 to 1,064 s each on 16 vCPUs (AMD EPYC).", "PBEsol single points without a core hole and with each, in VASP, from a semilocal warm-up, 4 runs (159 to 160 atoms): 89 to 509 s each on 16 vCPUs (AMD EPYC, Intel Xeon).", "PBEsol single point without a core hole, in VASP, from a semilocal warm-up (160 atoms): 59 s on 16 vCPUs (Intel Xeon)."]}